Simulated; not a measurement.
{"guest": "Cl", "face": "CoSi(100)", "about": "Cl on the face and between the atoms under it. That bears on whether it gathers at the face of a growing film of CoSi, or is buried in it. The face was cut from the crystal with a = 4.42 Å, with Co and Si outermost. In r²SCAN+rVV10 a thinner clean slab has a lower magnetic state, which isn't used.", "coverage": "1 Cl atom in the cell, or 1.3 on each nm²", "method": "Plane-wave PAW DFT in VASP 6.6.1, with its usual datasets at 450 eV. rev-vdW-DF2 made the structures, from the proposals of the learned potential PET-MAD. RPBE, BEEF-vdW and r²SCAN+rVV10 are single points on those, with all lengths scaled to each one's own lattice. The face is an ideal one, in a small cell with no other defect, and energies are electronic unless they say otherwise. The slab is Co40Si40, 9.7 Å thick with its lowest 24 atoms held, in a cell of 0.78 nm² by 23.3 Å. Its k-mesh is 3×3 for structures and 4×4 shifted for energies, which are extrapolated from a Gaussian smearing of 0.2 eV, and have a dipole correction. The slab's runs have no spin, and each state was tested for a magnet from one start in rev-vdW-DF2. Against rev-vdW-DF2's, lengths are +0.9% in RPBE, +0.3% in BEEF-vdW, -0.9% in r²SCAN+rVV10. A depth is measured from the surface that a ball of radius 4 Å traces as it rolls over the film's nuclei. An atom is on the face where that is negative, shallow down to 2.15 Å, and deep from there to 4.3 Å.", "search": "PET-MAD relaxed 224 starts of the atom, on the face and under it, and found 5 minima that leave the other atoms on their sites. DFT relaxed the lowest few of each zone, and also started in up to three shallow holes where PET-MAD has no minimum. A zone's state is the lowest that ended there. Any structure in which whole planes of the film had slid was set aside, even if lower, since these values are for the unfaulted film. PET-MAD then tried 96 bands between near minima, and 48 pushes of the atom. A top is the highest saddle that DFT converged on the lowest route that was found between two states, and was followed down on both sides. A route may begin at any site on the face whose depth is less than −0.8 Å, since moves along the face are taken to be easier. A lower state or route may exist, and a hop this near the face needn't have the bulk's barrier. Last, as a test, each buried state with a film atom over 0.6 Å off its clean site was shaken at random, by about 0.08 Å an atom, and relaxed again. One such shake can miss an unstable state.", "known_errors": ["Our check against measurements, mostly quoted ones, had only lone atoms in pure metals, with no halogen and only two on a lattice site. It added the interstitials' zero-point energies. For the deepest H's energy against the enthalpy of solution in the bulk, in 14 cases (H), rev-vdW-DF2 was off by a mean 0.11 eV (24% of their mean size), and by 21% in the changes between them, which met our mark. The first figure is 42% in RPBE, 52% in BEEF-vdW and 23% in r²SCAN+rVV10. For the face's state against the deepest, beside the enthalpy of segregation, in 15 cases (C, S, Si and H), rev-vdW-DF2 was off by a mean 0.29 eV (23% of their mean size), and by 56% in the changes between them, which missed our mark. The first figure is 25% in RPBE, 25% in BEEF-vdW and 30% in r²SCAN+rVV10. Those on a lattice site were off by 0.70 eV (50%) and 0.75 eV (79%), against measurements that we had marked beforehand as weak.", "For the barriers against measured ones, most of which are of diffusion in the bulk and were set beside the inner hop's, in 15 cases (C, H, N and O), rev-vdW-DF2 was off by a mean 0.24 eV (18% of their mean size), and by 34% in the changes between them, which missed our mark. The first figure is 17% in RPBE, 19% in BEEF-vdW and 19% in r²SCAN+rVV10.", "In random samples, the differences between a case's states and tops moved by a mean 0.01 eV (1% of their mean size) and at most 0.10 eV, in 174 cases, with two more k-points each way in rev-vdW-DF2. Lone atoms' formation energies then moved by a mean 0.01 eV (1% of their mean size) and at most 0.14 eV, in 171 cases. The Bader charges' grid wasn't tested.", "Our DFT code, a second code with its own datasets, differed on the energies between states and tops by a mean 0.02 eV (1% of their mean size) and at most 0.14 eV, in 122 cases, and in r²SCAN+rVV10 by a mean 0.02 eV (1% of their mean size) and at most 0.15 eV, in 122 cases. It didn't repeat the formation energies.", "On lattice sites, a larger slab moved those differences in rev-vdW-DF2 by a mean 0.11 eV (13% of their mean size) and at most 0.53 eV, in 18 cases, and the formation energies by a mean 0.09 eV (5% of their mean size) and at most 0.59 eV, in 20 cases.", "Between the atoms, a larger slab moved those differences in rev-vdW-DF2 by a mean 0.08 eV (4% of their mean size) and at most 0.37 eV, in 9 cases, and the formation energies by a mean 0.05 eV (4% of their mean size) and at most 0.20 eV, in 9 cases.", "With three times the starts, on the same potential, 1 of 119 states and 1 of 15 tops were new or over 0.05 eV lower."], "states": {"on the face": {"formation_energy_eV": {"from": "HCl less ½ H2, in the gas", "rev-vdW-DF2": -1.2, "RPBE": -0.8, "BEEF-vdW": -1.07, "r²SCAN+rVV10": -1.28, "range": "0.48 eV, 44% of their mean size", "signs": "agree"}, "in_rev-vdW-DF2": {"depth_Å": -2.14, "height_over_the_clean_face's_outermost_atoms_Å": 1.99, "nearest_neighbours_Å": {"Si": [2.24], "Co": [2.38]}, "bader_charge_e": -0.64, "largest_move_of_a_film_atom_Å": 0.08, "strain_energy_of_the_film_without_its_guests_on_the_structures_mesh_eV": 0.06, "wavenumbers_cm-1": "90 120 247", "it_and_its_neighbours_Å": "Cl 0.00 0.00 1.99; Si 0.12 1.14 0.06; Co -0.65 -1.16 0.00"}}, "shallow": "No minimum was found that leaves the other atoms on their sites. DFT's starts there ended 1 on the face and 3 with one of the film's atoms moved by over 1.5 Å. The lowest structure at that depth, with one of the film's atoms moved by over 1.5 Å, lies +5.65 eV from the state on the face, in rev-vdW-DF2 on the structures' mesh.", "deep": {"formation_energy_eV": {"from": "HCl less ½ H2, in the gas", "rev-vdW-DF2": 8.25, "RPBE": 8.84, "BEEF-vdW": 8.75, "r²SCAN+rVV10": 9.22, "range": "0.97 eV, 11% of their mean size", "signs": "agree"}, "energy_over_that_on_the_face_eV": {"rev-vdW-DF2": 9.45, "RPBE": 9.64, "BEEF-vdW": 9.82, "r²SCAN+rVV10": 10.5, "range": "1.05 eV, 11% of their mean size", "signs": "agree"}, "in_rev-vdW-DF2": {"depth_Å": 3.12, "height_over_the_clean_face's_outermost_atoms_Å": -3.29, "nearest_neighbours_Å": {"Co": [1.97, 2.03], "Si": [2.09, 2.11]}, "bader_charge_e": -1.02, "largest_move_of_a_film_atom_Å": 0.73, "strain_energy_of_the_film_without_its_guests_on_the_structures_mesh_eV": 4.57, "wavenumbers_cm-1": "311 378 481", "it_and_its_neighbours_Å": "Cl 0.00 0.00 -3.29; Co 0.93 -0.04 -1.55; Co -0.40 -1.61 -4.45; Si 0.62 1.30 -4.81; Si -2.09 0.06 -3.02"}}}, "barriers": {"rates": "By transition-state theory for one atom, at kT/h over the highest in free energy of the top and the two states, with no tunnelling or count of equivalent paths. Only that atom vibrates, harmonically and as in rev-vdW-DF2, with modes under 50 cm⁻¹ raised to that. At a top it has the two modes across its own motion.", "°C": [200, 300, 400], "from the face to the deep state": {"route": "PET-MAD's route has 5 saddles, of which DFT tried the highest 1. DFT tried the tops of 2 routes.", "inward": {"barrier_eV": {"rev-vdW-DF2": 9.52, "RPBE": 9.72, "BEEF-vdW": 9.91, "r²SCAN+rVV10": 10.62, "range": "1.10 eV, 11% of their mean size"}, "rev-vdW-DF2_zero_point_change_to_the_top_eV": 0.02, "rev-vdW-DF2_prefactor_at_300_°C_per_s": "7.4e+11", "log10_rate_constant_per_s": {"rev-vdW-DF2": [-89.8, -72.1, -59.6], "RPBE": [-91.8, -73.8, -61.1], "BEEF-vdW": [-93.9, -75.4, -62.5], "r²SCAN+rVV10": [-101.5, -81.7, -67.8], "range": [11.7, 9.6, 8.2]}}, "outward": {"no_single_barrier_or_rate": "On PET-MAD the route passes a minimum 3.7 eV under this state, at a depth of 3.0 Å, from which it has to climb 2.3 eV. If it is that deep, it would hold the atom, and the top's height wouldn't give the time that this way takes.", "top_over_this_state_eV": {"rev-vdW-DF2": 0.07, "RPBE": 0.07, "BEEF-vdW": 0.09, "r²SCAN+rVV10": 0.12, "range": "0.05 eV, of values near zero"}}, "top_in_rev-vdW-DF2": {"depth_Å": 3.28, "height_over_the_clean_face's_outermost_atoms_Å": -3.51, "nearest_neighbours_Å": {"Co": [2.0, 2.04], "Si": [2.08, 2.12]}, "bader_charge_e": -1.0, "largest_move_of_a_film_atom_Å": 0.74, "strain_energy_of_the_film_without_its_guests_on_the_structures_mesh_eV": 4.8, "wavenumbers_cm-1": "361 430", "it_and_its_neighbours_Å": "Cl 0.00 0.00 -3.51; Co -0.22 -1.74 -4.47; Co 0.90 -0.06 -1.69; Si 0.89 1.31 -4.87; Si -1.92 -0.02 -2.60"}, "minima_on_its_two_sides_in_rev-vdW-DF2": {"outer": {"is": "with one of the film's atoms moved by over 1.5 Å", "depth_Å": 2.07, "eV_against_the_top_on_the_structures_mesh": -3.82}, "inner": {"is": "deep", "depth_Å": 3.12, "eV_against_the_top_on_the_structures_mesh": -0.07}}}}, "doubts": ["Some of these results are doubtful; see the notes after them."], "notes_on_the_results": {"doubts": ["The clean slab may be a magnet, as its test with spin gave no usable energy.", "The deep state isn't the lowest that was found. A structure with one of the film's atoms moved by over 1.5 Å lies 3.93 eV lower, in rev-vdW-DF2 on the structures' mesh, and such structures weren't sought for themselves.", "The top before the deep state isn't on PET-MAD's lowest route, which gave none in DFT, so it may be too high. The search hadn't ended after 134 DFT calculations."]}, "run_times": ["rev-vdW-DF2 single points on a crystal at several volumes in VASP (8 atoms): 525 s on 16 vCPUs (AMD EPYC).", "RPBE single points on a crystal at several volumes in VASP (8 atoms): 93 s on 16 vCPUs (AMD EPYC).", "BEEF-vdW single points on a crystal at several volumes in VASP (8 atoms): 598 s on 16 vCPUs (AMD EPYC).", "r²SCAN+rVV10 single points on a crystal at several volumes in VASP (8 atoms): 354 s on 16 vCPUs (AMD EPYC).", "a search with the learned potential PET-MAD, 5 runs (80 to 81 atoms): 19 to 7,350 s each on 16 vCPUs (AMD EPYC, Intel Xeon).", "rev-vdW-DF2 relaxation of a slab in VASP, with the learned potential PET-MAD choosing the steps, 13 runs (80 to 81 atoms): 446 to 5,770 s each on 16 vCPUs (AMD EPYC, Intel Xeon).", "rev-vdW-DF2 single point on a slab in VASP, with Bader's charges by critic2, 5 runs (80 to 81 atoms): 634 to 992 s each on 16 vCPUs (AMD EPYC, Intel Xeon).", "RPBE, BEEF-vdW and r²SCAN+rVV10 single points on a slab in VASP, 4 runs (80 to 81 atoms): 2,099 to 5,413 s each on 16 vCPUs (AMD EPYC).", "rev-vdW-DF2 test for spin in VASP (80 atoms): 7,568 s on 16 vCPUs (AMD EPYC).", "rev-vdW-DF2 test for spin, force constants of a guest, and single point without it in VASP, 3 runs (81 atoms): 3,880 to 10,905 s each on 16 vCPUs (AMD EPYC).", "rev-vdW-DF2 search for a saddle in VASP, with the learned potential PET-MAD choosing the steps, 2 runs (81 atoms): 2,023 to 2,673 s each on 16 vCPUs (AMD EPYC, Intel Xeon).", "rev-vdW-DF2 relaxations from a saddle's two sides in VASP, with the learned potential PET-MAD choosing the steps, 2 runs (81 atoms): 6,110 to 15,734 s each on 16 vCPUs (AMD EPYC, Intel Xeon).", "rev-vdW-DF2 band between two minima in VASP, with the learned potential PET-MAD choosing the steps (81 atoms): 28,955 s on 32 vCPUs (Intel Xeon).", "rev-vdW-DF2 relaxation of a molecule, and its single points in four functionals, in VASP, 2 runs (2 atoms): 132 to 182 s each on 16 vCPUs (AMD EPYC)."]}